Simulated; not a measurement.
{"property": "core-level binding energies and their shifts (XPS)", "surface": "α-cristobalite SiO₂(101) with 4.9 single silanols per nm²", "species": "Sn(NMe2)4 (tetrakis(dimethylamido)tin), adsorbed whole. No atom of it is within bonding distance of the surface. It accepts 3 hydrogen bonds.", "structure_from": "r²SCAN+rVV10 in our DFT code relaxed it, after a search with a learned potential. It's the lowest structure found in which the adsorbate stays whole, and its reactions, which may lead lower, weren't searched for. In that functional it lies at -1.36 eV from the clean slab and the free adsorbate.", "series": ["Core levels after adsorption of compounds of Sn on α-cristobalite SiO₂(101) with 4.9 single silanols per nm², changing the ligands", "Core levels after adsorption of the compounds M(NMe2)4 on α-cristobalite SiO₂(101) with 4.9 single silanols per nm², changing the central atom M", "Core levels after adsorption of Sn(NMe2)4 on hydroxylated crystalline oxides, changing the oxide", "Core levels after adsorption of Sn(NMe2)4 on hydroxylated SiO₂, changing its form and face", "Core levels after adsorption of Sn(NMe2)4 on the metals, nitrides and oxides that meet in selective deposition, changing the surface", "Core levels after adsorption of Sn(NMe2)4 on α-cristobalite SiO₂(101), changing how the surface is ended"], "slab": "The slab was cut from the bulk crystal, with two sheets of tetrahedra. Its lowest layers are held at the bulk's places, and their cut bonds are capped with H. Its top was annealed with the learned potential PET-MAD-S 1.6, and r²SCAN+rVV10 then chose among several forms. Here its cell has 64 O, 32 Si, 40 H, Sn, 8 C and 4 N in all, on 1.63 nm², which makes 0.61 of the added species per nm².", "definition": "A binding energy is the energy that takes one electron out of that atom's core shell, with the other electrons relaxed and the nuclei held, as in the main line of an X-ray photoelectron spectrum (XPS). It counts from the clean face's vacuum level, with the substrate's own lines held where they are on the clean face, as spectra are aligned in practice. A measured spectrum counts from the sample's Fermi level, and so lies several eV lower, so it's the distances between the lines here, the substrate's included, that compare with one. A shift is this line less the other, so that a positive one is a higher binding energy. Its initial-state part is the change in the depth of the shell's Kohn–Sham level without a hole, and its final-state part is the rest, which is negative where the hole is better screened. Satellites, multiplets and vibrations are left out.", "method": "Plane-wave PAW DFT in VASP 6.6.1, in r²SCAN, HSE06 and PBEsol, all on that one structure, with a cutoff of 450 eV, real-space projectors, Gaussian smearing of 0.05 eV, the Γ point, and the Coulomb kernel cut off across the vacuum. The PAW files are O, Si_GW, H, Sn_d, C and N_GW. Each energy is the difference of two self-consistent total energies, with and without the hole (ΔSCF). The hole is spherical and has no spin, and the rest of the core is frozen. The runs have no spin. The electron leaves the slab. Our own classical correction turns the thin slab, with a hole in every cell, into a thick solid with one hole. It treats the hole as a charge in a layered dielectric (after Komsa and Pasquarello, Phys. Rev. Lett. 110, 095505, 2013), whose permittivity is the slab's own answer to a field in r²SCAN. With a hole the bands' fillings are held, with few or no empty bands, so VASP's warnings of too few bands and of their order are expected. The energy is minimised until a step gains under 3 meV, or for at most 16 steps (twice, if those still gain over 30), in PBEsol from the ground state's orbitals, and then in each other functional from the last one's. That aims at the state which grows out of the ground state, though where the hole pulls an empty level down, electrons can drift into it. Charges are Bader's, from critic2, and count the hole's own. They're only a rough guide to a shift, since a hole makes its atom's basin swell, and the border between two atoms of one element moves easily. So a species' gain of Bader electrons overstates what the hole draws from the slab, most of all where its atom is bonded to the surface. A bond here is a distance within about 0.4 Å of the sum of two covalent radii.", "scale": "The calculation gives only differences, so each functional is made to match one measured line of each element, which no shift depends on: Sn 3d5/2 at 484.9 eV from the Fermi level in white tin (as given by the X-Ray Data Booklet), with HSE06 made to match r²SCAN on SnMe4 gas instead; N 1s at 405.52 eV in NH3 gas (as given by Jana and Herbert, 2023); C 1s at 290.84 eV in CH4 gas (as given by Wang and Chong, 2025); O 1s at 539.9 eV in H2O gas (as given by Ozaki et al., 2016); Si 2p3/2 at 107.1 eV in SiH4 gas (our estimate from the 107.3 eV that Ozaki et al., 2016 give for Si 2p, which we take for the doublet's centre). ", "known_errors": "Our lab check was on OH, water and small molecules on oxides, half of them on TiO₂. r²SCAN missed 14 measured shifts between two lines of one element in one sample by 0.30 eV on average, or 11% of their mean size (HSE06 by 0.31 eV and PBEsol by 0.29 eV), and by 1.1 at most, and had the right sign in 14 of the 14 of 0.2 eV or more. It missed 4 distances between lines of unlike elements by 0.34 eV on average, or 0.16% (HSE06 by 0.26 eV and PBEsol by 0.53 eV), and by 0.5 at most. That met our own marks. It had no case like this one, with such a species on this sort of substrate, so these values' errors may be larger. The scale of Sn is set in a metallic crystal, and carries over to other materials less well. On such scales r²SCAN's binding energies of gases were off from measurements by -0.1 to +0.1 eV for Sn, -1.2 to -0.3 eV for Ti, -1.1 to -0.3 eV for Cr, +0.3 to +0.4 eV for Fe and +0.2 to +0.9 eV for Co (at most 0.3%), and no other element was tested. A distance between such a line and another element's has that error too, and shifts between like compounds should be surer. On the molecules by which we chose the PAW files, r²SCAN's shifts differed on average from those of all-electron PySCF, whose whole core relaxes, by 0.03 eV for Sn (1%; 5 molecules; 0.17 eV in the final-state part alone), 0.04 eV for N (1%; 8 molecules; 0.02 eV in the final-state part alone), 0.05 eV for C (1%; 10 molecules; 0.03 eV in the final-state part alone), 0.03 eV for O (2%; 8 molecules; 0.05 eV in the final-state part alone) and 0.18 eV for Si (7%; 6 molecules; 0.11 eV in the final-state part alone). In tests on a few insulators and semiconductors, a line moved by 0.03 eV on average and 0.16 at most with the holes twice as far apart, at the same coverage (21 holes, in PBEsol); by 0.03 eV on average and 0.10 at most with a thicker slab (9 holes, in PBEsol); by 0.01 eV on average and 0.08 at most with a finer k-mesh (15 holes, in PBEsol); by 0.03 eV on average and 0.13 at most with a cutoff of 600 eV and exact projectors (9 holes, in r²SCAN). Between our thin slabs of one compound, the distance of the substrate's own lines from each other varies by up to about 0.4 eV (0.7 in SrTiO₃). No shift of a surface species from a free molecule was checked against measurements, and such a one also has the error of the face's vacuum level. The lines are for this coverage, and include the field of the species in the other cells. In three PBEsol tests outside metals, a quarter of the coverage moved a line by 0.14 to 0.37 eV, or 14 to 27% of the species' change to the vacuum level. A line also depends on its structure: bonds 0.02 Å shorter moved one molecule's Hf 4f by 0.22 eV.", "substrate": {"about": "Its own lines are of a hole on one atom near the clean slab's middle, which is only 4 Å under its outermost atoms, moved by their initial-state shifts to the mean of that element's atoms there.", "binding_energy_eV": {"Si 2p3/2": {"r²SCAN": 108.64, "HSE06": 108.69, "PBEsol": 108.4}, "O 1s": {"r²SCAN": 537.97, "HSE06": 537.95, "PBEsol": 537.94}}, "electronic_permittivity_in_the_slab's_middle_in_r²SCAN": 2.2, "change_of_the_vacuum_level_from_the_clean_face's_in_r²SCAN_eV": -1.22}, "lines": [{"line": "Sn 3d5/2", "atom": "Sn1", "which_is": "Sn in Sn(NMe2)4 (which has no bond to the surface), bonded to 4 N", "atoms_like_it_with_itself": 1, "bond_lengths_ang": {"N": [2.03, 2.06, 2.06, 2.07]}, "height_over_the_clean_face's_outermost_heavy_atom_ang": 2.6, "binding_energy_eV": {"r²SCAN": 492.76, "HSE06": 492.87, "PBEsol": 492.57}, "shifts": [{"from": "free Sn(NMe2)4's Sn bonded to 4 N", "eV": {"r²SCAN": 1.28, "HSE06": 1.28, "PBEsol": 1.24}, "initial-state_part_in_r²SCAN_eV": 1.89, "final-state_part_in_r²SCAN_eV": -0.61}], "in_r²SCAN": {"bader_charge_without_and_with_the_hole_e": [2.07, 2.26], "species'_gain_of_bader_electrons_with_the_hole": 0.09, "correction_for_the_hole's_images_already_included_eV": 2.33}}, {"line": "N 1s", "atom": "N2", "which_is": "N in Sn(NMe2)4 (which has no bond to the surface), bonded to 2 C and Sn", "atoms_like_it_with_itself": 1, "bond_lengths_ang": {"C": [1.45, 1.45], "Sn": [2.03]}, "height_over_the_clean_face's_outermost_heavy_atom_ang": 4.6, "binding_energy_eV": {"r²SCAN": 404.26, "HSE06": 404.35, "PBEsol": 404.4}, "shifts": [{"from": "free Sn(NMe2)4's N bonded to 2 C and Sn", "eV": {"r²SCAN": 0.88, "HSE06": 0.9, "PBEsol": 0.85}, "initial-state_part_in_r²SCAN_eV": 1.43, "final-state_part_in_r²SCAN_eV": -0.55}], "in_r²SCAN": {"bader_charge_without_and_with_the_hole_e": [-1.3, -1.2], "species'_gain_of_bader_electrons_with_the_hole": 0.08, "correction_for_the_hole's_images_already_included_eV": 2.44}}, {"line": "N 1s", "atom": "N3", "which_is": "N in Sn(NMe2)4 (which has no bond to the surface), bonded to 2 C and Sn", "atoms_like_it_with_itself": 3, "bond_lengths_ang": {"C": [1.47, 1.47], "Sn": [2.07]}, "hydrogen_bonds": ["accepted from O, 1.68 Å from the H"], "height_over_the_clean_face's_outermost_heavy_atom_ang": 1.9, "binding_energy_eV": {"r²SCAN": 404.56, "HSE06": 404.65, "PBEsol": 404.69}, "shifts": [{"from": "free Sn(NMe2)4's N bonded to 2 C and Sn", "eV": {"r²SCAN": 1.18, "HSE06": 1.21, "PBEsol": 1.15}, "initial-state_part_in_r²SCAN_eV": 1.92, "final-state_part_in_r²SCAN_eV": -0.74}], "in_r²SCAN": {"bader_charge_without_and_with_the_hole_e": [-1.25, -1.19], "species'_gain_of_bader_electrons_with_the_hole": 0.1, "range_of_the_like_atoms'_initial-state_shifts_from_this_one_eV": [-0.08, 0.05], "correction_for_the_hole's_images_already_included_eV": 2.31}}, {"line": "C 1s", "atom": "C4", "which_is": "C in Sn(NMe2)4 (which has no bond to the surface), bonded to 3 H and N", "atoms_like_it_with_itself": 8, "bond_lengths_ang": {"H": [1.09, 1.09, 1.1], "N": [1.47]}, "height_over_the_clean_face's_outermost_heavy_atom_ang": 2.4, "binding_energy_eV": {"r²SCAN": 291.69, "HSE06": 291.71, "PBEsol": 291.64}, "shifts": [{"from": "free Sn(NMe2)4's C bonded to 3 H and N", "eV": {"r²SCAN": 0.72, "HSE06": 0.73, "PBEsol": 0.7}, "initial-state_part_in_r²SCAN_eV": 1.36, "final-state_part_in_r²SCAN_eV": -0.64}], "in_r²SCAN": {"bader_charge_without_and_with_the_hole_e": [0.28, -0.77], "species'_gain_of_bader_electrons_with_the_hole": 0.06, "range_of_the_like_atoms'_initial-state_shifts_from_this_one_eV": [-0.28, 0.15], "correction_for_the_hole's_images_already_included_eV": 2.31}}], "agreement_of_the_functionals": {"shifts_whose_sign_they_agree_on": 4, "shifts_whose_sign_they_disagree_on": 0, "their_mean_span": "0.05 eV, or 5% of the shifts' mean size"}, "structure": {"about": "In Å, with z along the outward normal. The atoms with lines are numbered, and the rest of the species and the slab's nearest atoms follow.", "cell_ang": [[12.857, 0.0, 0.0], [-2.052, 12.692, 0.0], [0.0, 0.0, 25.0]], "atoms": ["Sn1 0.00 0.00 0.00", "N2 -0.28 0.18 2.01", "N3 -0.54 -1.89 -0.67", "C4 2.36 1.74 -0.16", "C 0.73 -0.22 2.96", "C -1.62 0.06 2.54", "H 0.64 -1.28 3.26", "H 0.64 0.38 3.88", "H 1.73 -0.06 2.57", "H -2.37 0.29 1.78", "H -1.77 0.77 3.37", "H -1.84 -0.95 2.92", "C -2.43 1.12 -1.38", "N -1.14 1.53 -0.79", "C -1.34 2.64 0.15", "H -2.28 0.34 -2.11", "H -2.87 1.98 -1.89", "H -3.15 0.78 -0.63", "H -2.04 2.40 0.96", "H -0.39 2.94 0.60", "H -1.74 3.49 -0.40", "C 0.49 -2.63 -1.41", "C -1.09 -2.73 0.40", "H 0.02 -3.45 -1.94", "H 0.97 -1.99 -2.15", "H 1.26 -3.06 -0.75", "H -1.48 -3.65 -0.04", "H -1.92 -2.22 0.90", "H -0.35 -3.01 1.16", "C 2.98 -0.58 0.03", "N 1.97 0.36 -0.48", "H 2.67 -1.61 -0.14", "H 3.19 -0.44 1.10", "H 3.92 -0.42 -0.52", "H 1.69 2.45 -0.65", "H 3.37 1.93 -0.53", "H 2.37 1.94 0.93", "H -1.80 -2.12 -1.76", "H 2.52 0.33 -2.15", "H -0.57 2.66 -2.12", "H 3.13 2.73 -2.58", "O 0.24 -4.19 -4.33", "O -0.91 -0.87 -3.88", "O 1.22 -5.76 -2.53", "O 3.12 3.70 -2.52", "O -4.63 2.29 -3.89", "O -2.47 -2.43 -2.44", "O 3.09 0.53 -2.94", "O -0.51 3.36 -2.82", "Si -2.20 -1.86 -3.93", "H -1.13 -6.01 -2.55", "O -3.51 -1.02 -4.36", "O 1.57 -0.78 -4.74", "O -2.14 2.37 -4.74", "Si 1.56 -5.04 -3.96", "O 2.81 -4.02 -3.84", "Si -3.60 3.04 -4.89", "O -6.00 0.56 -2.48", "Si -0.62 2.79 -4.33", "H -6.15 -0.39 -2.49", "Si 0.11 -0.11 -4.89"]}, "run_times": ["the ground state of a slab in VASP, in PBEsol and then r²SCAN and then HSE06, with its answer to a field (149 atoms): 1,589 s on 16 vCPUs (Intel Xeon).", "a core hole of a slab in VASP, in PBEsol and then r²SCAN and then HSE06, 4 runs (149 atoms): 986 to 1,166 s each on 16 vCPUs (AMD EPYC, Intel Xeon)."]}